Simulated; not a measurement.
{"formula": "ScPd6Bi", "space_group": "P4/mmm", "property": "electric field gradients and quadrupole couplings", "method": {"name": "r²SCAN", "program": "our DFT code", "known_error": "In our tests on 74 crystals, 83 quadrupole couplings of various elements lay typically 10% from the measured ones, and within 25% four times in five, though small ones can be far off."}, "notes": ["The gradients are for atoms at rest. Vzz is the tensor's principal value of largest size. A coupling is the size of eQVzz/h, for the isotope's tabulated quadrupole moment Q (Stone, IAEA, INDC(NDS)-0833, 2021, and for Bi arXiv:2503.19488). A site's number counts its element's sites in the structure's order. The gradients are calculated with harder PAW data than usual, which can change the gradients at elements other than Bi by about a tenth.", "Spin–orbit coupling is left out, which can move the gradients at and beside Bi. In our tests it moved some heavy elements' by next to nothing, and Bi's in Bi₂Se₃ by over half."], "caution": "Some of these results are doubtful; see the notes after them.", "values": {"sites": {"Sc": {"Vzz_1e21_V_per_m2": 0.45, "asymmetry": 0.0, "isotope": "45Sc", "quadrupole_coupling_size_MHz": 2.4, "highest_NQR_line_MHz": 0.514}, "Pd1": {"Vzz_1e21_V_per_m2": -7.69, "asymmetry": 0.0, "isotope": "105Pd", "quadrupole_coupling_size_MHz": 123, "highest_NQR_line_MHz": 36.8}, "Pd2": {"Vzz_1e21_V_per_m2": -9.45, "asymmetry": 0.0, "isotope": "105Pd", "quadrupole_coupling_size_MHz": 151, "highest_NQR_line_MHz": 45.2}, "Pd3": {"Vzz_1e21_V_per_m2": -8.99, "asymmetry": 0.12, "isotope": "105Pd", "quadrupole_coupling_size_MHz": 143, "highest_NQR_line_MHz": 42.9}, "Bi": {"Vzz_1e21_V_per_m2": 7.67, "asymmetry": 0.0, "Vzz_axis": "along c", "isotope": "209Bi", "quadrupole_coupling_size_MHz": 78.3, "highest_NQR_line_MHz": 13.0}}}, "structure": {"cell": {"a": 4.031, "c": 8.086}, "sites": [["Sc", "1a", 0, 0, 0], ["Pd", "1c", 0.5, 0.5, 0], ["Pd", "1d", 0.5, 0.5, 0.5], ["Pd", "4i", 0, 0.5, 0.2409], ["Bi", "1b", 0, 0, 0.5]], "relaxed_in": "r²SCAN", "starting_structure": "a calculated one from the Alexandria database"}, "ground_state": {"method": "r²SCAN", "program": "our DFT code", "energy_above_hull_meV_per_atom": 0, "magnetic_order": "none"}, "notes_on_the_results": {"notes": ["By Löwdin's projections, Bi's p orbital along the axis of Vzz holds 1.00 electrons, and the two across it 1.01 each on average. These counts move charge from anions to cations, so they compare only between sites with like neighbours, and to about 0.03 electron. In our tests an imbalance of under 0.2 electron followed the gradient poorly.", "The gradient at Pd1, Pd2 and Pd3 is what is left of large parts that cancel. In our repeats of gradients over 0.3 × 10²¹ V/m² that passed our other checks, our DFT code's and VASP's sizes differed by over a quarter at 3 of 36 sites of Pd and 12 of 55 of Pt.", "At Sc, Pd1, Pd2 and Pd3, a coarser mesh of k-points may change the gradient by up to a quarter, or by 0.04 × 10²¹ V/m² where it is small."]}, "run_times": {"this_property": ["Our DFT code, r²SCAN single point with electric field gradients (8 atoms, 2,800 k-points, 800 eV cutoff): 36 s on 16 vCPUs (AMD EPYC).", "Our DFT code, r²SCAN single point with electric field gradients (8 atoms, 1,440 k-points, 800 eV cutoff): 64 s on 4 vCPUs (AMD EPYC).", "Our DFT code, r²SCAN single point (8 atoms, 648 k-points): 26 s on 4 vCPUs (AMD EPYC).", "Together these used 16 vCPU-minutes."]}}